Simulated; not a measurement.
{"formula": "CaI2", "space_group": "P-3m1", "property": "relaxed structure and ground state", "method": {"name": "revPBE", "program": "dft", "in_general": "The crystal is relaxed with density functional theory in a plane-wave PAW code, using revPBE, a GGA functional, with spin. DFT starts from a learned potential's guess (PET-MAD or PET-OMat) where that lies near the starting structure, and from the starting structure too where the guess goes far. A few collinear magnetic orders are tried wherever a moment survives, and the relaxation keeps the starting symmetry unless such an order lowers it. All this is at 0 K, for perfectly ordered crystals, without zero-point energy, spin–orbit coupling, a Hubbard U or long-range dispersion forces.", "caveats": ["Spin–orbit coupling, which is left out, may narrow this gap. In our tests on 207 iodides, pooled over methods from PBE and r²SCAN to hybrids and G₀W₀, it took 0.2 eV off the gap in the median, and up to 0.5."]}, "caution": "Some of these results are doubtful; see the notes after them.", "values": {"volume_Å3_per_atom": 58.29, "density_g_per_cm3": 2.79, "formation_energy_eV_per_atom": -1.646, "band_gap_eV": 4.1, "least_direct_gap_eV": 4.46, "magnetic_order": "none"}, "structure": {"cell": {"a": 4.634, "c": 9.402}, "sites": [["Ca", "1a", 0, 0, 0], ["I", "2d", "1/3", "2/3", 0.1873]], "relaxed_in": "revPBE", "starting_structure": "a calculated one from the Materials Project", "before_relaxation": {"space_group": "P-3m1", "cell": {"a": 4.529, "c": 7.21}, "sites": [["Ca", "1a", 0, 0, 0], ["I", "2d", "1/3", "2/3", 0.2443]]}}, "measured": ["Measured at an unlisted temperature: a = 4.480 Å and c = 6.960 Å (Wyckoff, Crystal Structures, volume 1, 1963; COD 9009097). The relaxed volume is 44.5% larger. Only the cell is compared, since that entry's coordinates are uncertain."], "notes_on_the_results": {"notes": ["Relaxed CaI₂: space group P-3m1, 3 atoms in the primitive cell, 58.29 Å³ per atom, 2.79 g/cm³", "Neighbours: Ca has 6 I at 3.20 Å [CaI₆ octahedron]. I has 3 Ca at 3.20 Å.", "The strongest bonds, judged by their lengths, form layers, and the shortest contact between those is I–I at 6.46 Å.", "DFT ends in this structure from a learned potential's guess, which lay near the starting structure.", "Formation energy: −1.646 eV per atom, from fcc Ca (space group Fm-3m) and solid I₂ (space group Cmce).", "Magnetism: no moments survive from a start with parallel spins.", "Band gap (revPBE): 4.10 eV, indirect, from Γ to L. The least direct gap is 4.46 eV, at a point near k = (0, 0.31, 0.06). Spin–orbit coupling, which is left out, may narrow this gap. In our tests on 207 iodides, pooled over methods from PBE and r²SCAN to hybrids and G₀W₀, it took 0.2 eV off the gap in the median, and up to 0.5. Here k is in the reciprocal axes of the conventional cell."], "on_the_method": {"caveats": ["Its layers, chains or molecules are all but unbound in this functional, so its volume probably depends on where the relaxation stopped."]}}, "run_times": {"this_calculation": ["revPBE single point (3 atoms, 100 k-points, spin-polarised): 2 s on 4 vCPUs (AMD EPYC).", "revPBE relaxation, 3 runs (3 atoms): from 4 s (75 k-points, 2 steps) to 17 s (100 k-points, 18 steps) on 4 vCPUs, summing to 27 s.", "revPBE single point with band energies, 3 runs (3 atoms, 75 k-points): from 2 s (bands at 33 k-points) to 4 s (bands at 69 k-points) on 4 vCPUs, summing to 8 s.", "Together these used 2.5 vCPU-minutes."]}}